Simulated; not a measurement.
{"property": "capture of carriers at a defect's level", "host": "cubic BN", "formula": "BN", "space_group": "F-43m", "defect": "B on a site of N", "symbol": "B_N", "level": "(0/-1)", "series": ["Capture at the levels of B_N in cubic BN", "Capture at the (0/-1) level of B_N in cubic BN, alone and with a neighbouring defect", "Capture at the (0/-1) level of defects on a site of N in cubic BN", "Capture at the (0/-1) level of B on an anion's site, in several hosts"], "method": "Every value is calculated by DFT, and not measured, in our plane-wave PAW DFT code. Each is under its method's name: the screened hybrid HSE06; DD-r²SCAN, which is r²SCAN with a share of 1/ε∞ = 0.224 of unscreened exact exchange; the middle-range hybrid HISS; or plain r²SCAN, whose gap is too narrow. The cell has 216 sites, on r²SCAN's lattice, with one mean-value k-point and smooth cutoffs centred on 480 eV (HSE06 and HISS) and 510 eV (DD-r²SCAN and r²SCAN). Each charge's start came from a search of many sites, shapes and spins in r²SCAN and HSE06. HSE06 relaxed those starts. To find two states that a downhill path joins, one charge's structure is then given the other charge and relaxed. Each method relaxed both states at those spins, and followed each along the line through the minima, with closed shells kept unpolarised. Lower electronic states were searched for at both minima's structures, and not at the other points. The points take a looser SCF tolerance than the default, which moved a test's energy by under 0.2 meV. Where the carrier leaves its orbital on the defect, the difference of the two curves is extended as a straight line. Levels have Kumagai and Oba's correction (Phys. Rev. B 89, 195205), and count from that method's own band edges. The ions beyond the cell are added, as a second vibration that a point charge displaces, to the relaxation energies, Huang–Rhys factors, light, barriers and cross-sections. Cross-sections follow Alkauskas, Yan and Van de Walle (Phys. Rev. B 90, 075202), on each method's anharmonic curves. All take HSE06's electron–phonon coupling with the bands within 26 meV of the edge, uncorrected for the cell's charge, and a point charge's Sommerfeld factor at HSE06's harmonic mean mass. That analysis is by our own code. There is no spin–orbit coupling, dispersion term, vibrational entropy or narrowing of the gap by vibrations.", "lab_check": {"result": "This kind missed most of the marks that were set before it was compared with measurements. Only its levels passed. The figures are HSE06's, mostly for Si, Ge and GaN, and no gate oxide or silicon nitride was checked.", "levels": "Passed in HSE06 and DD-r²SCAN, and missed in the other two. 55 of 57 were found, and missed by 0.13 eV on average (10% of the gap), and by up to 0.67. DD-r²SCAN's missed by 0.13, HISS's by 0.18 and r²SCAN's by 0.28. Differences within a host missed by 0.14 eV, which is 90% of their mean size, though those over 0.2 eV had the right sign in 93% of pairs. The only three in oxides (Ga₂O₃ and ZnO) were all about 0.4 eV too shallow (34 to 71% of their depth). HSE06's gaps of GaN and AlN are 8% too narrow, and the other hybrids' 5 to 16% too wide. Oxides' gaps may be further off.", "relaxation_energies": "Missed. 20 were too large by 0.17 eV on average (53% of the measured mean), as an offset and not a factor, and the other hybrids' were larger still. In GaN about 0.07 eV of that comes from how the measured ones are defined. Changes within a host were good to 28%, and those over 0.1 eV had the right sign in 96% of pairs. Ten phonon energies were 37% too low, largely as they leave out the ions beyond the cell.", "light": "Missed. All 16 energies were too low, by 0.45 eV on average (17%; DD-r²SCAN's missed by 12% and HISS's by 11%) and by up to 1.3 in ZnO, though changes over 0.2 eV within a host all had the right sign. Ten widths in GaN were within 11% on average, but their order was unreliable.", "cross_sections": "Missed badly. 30 of 44 got a value. The 16 that release under three times their relaxation energy were off by a median factor of 10, and by up to 10⁵. The other 14 were off by a median factor of about 6,000, and by up to 10¹⁰ or more, nearly all too low, as were all 7 at attractive centres.", "barriers": "Missed. The cross-sections' own had a value for only 11, which missed by 0.02 eV on average, or as much as their size. Of the 16 classical barriers on the curves, 8 were under 0.1 eV, and the rest were 0.12 to 2.3 eV. So a high barrier or a small cross-section here doesn't show that the real capture is slow."}, "known_error": "A random sample, of 69 levels of 25 defects, was repeated in HSE06 in a cell about twice as large, at one k-point. In gaps over 2 eV the levels moved by 0.3% of the gap on average, the relaxation energies by 1.5% of their mean and the barriers by 5% of theirs. In narrower gaps those were 1.3%, 7% and 27%, the last mostly in a few cases. Cross-sections typically moved under twofold, but at worst by over 10⁵ (in Ge). By the later, fuller set of those repeats, about one in nine distances between the minima, and one in seven Huang–Rhys factors, moved by 10% or more. Searching 26 crossings in all coordinates changed their barriers by about 20% of their mean, and lowered 5 by over 0.1 eV. In a small cell, VASP's HSE06 repeated 172 sums of the two relaxation energies to 0.3% of their mean in the wider gaps, and to 0.5% in the narrower. In one more it ended in another electronic state, and was 55% higher. A barrier that rests on an extended curve is rough. Searching 47 defects again, with three times the random moves, found a state that was over 0.1 eV lower at 5 of their 154 stable charges (3%), all in oxides.", "definitions": "Q is the mass-weighted distance along the straight line from the higher charge's minimum (x = 0) to the lower's (x = 1). A charge's relaxation energy is its energy at the other's structure above its own minimum. Its phonon energy is from the cell's curvature along Q about that minimum, and its Huang–Rhys factor counts the phonons in its relaxation. A barrier on the curves is the least classical energy at which the two states meet, with the carrier at its band's edge. Tunnelling or a crossing off the line can make a real activation energy far lower, and a repulsive centre's field adds to it. Marcus's is (released − λ)²/4λ, for the mean relaxation energy λ, where the two are within twofold. A capture is inverted if it releases more than the final charge's relaxation energy. Light's energies are vertical ones, between the level and that band's edge. They're given where they lie in the gap and both charges keep the carrier on the defect, and don't show that it glows. A width is at half height, for a Gaussian. It takes one vibration along the line for all those in the cell, and so is narrower than they would give wherever soft and stiff ones both take part. A cross-section is for direct capture by many phonons alone, into one final structure, and is the coefficient over √(3kT/m), with the density-of-states mass. It leaves out capture through excited or hydrogen-like states, other vibrations, Auger capture and light, so a real one can be far larger. The carrier is taken to be in its band, though many oxides trap holes by themselves. A host's atom between the sites, with an empty site beside it, has sometimes just swung aside by about 1 Å, with its bonds whole. A small v is a vacancy.", "notes_with_values_in_HSE06_unless_they_name_another_method": ["Some of these results are doubtful; see the notes after them."], "band_gap_eV": {"HSE06": 5.79, "DD-r²SCAN": 6.68, "HISS": 6.65, "r²SCAN": 5.0}, "level_above_valence_band_eV": {"HSE06": 2.54, "DD-r²SCAN": 2.94, "HISS": 2.96, "r²SCAN": 2.02}, "distance_between_the_minima_u½Å": {"HSE06": 0.65, "DD-r²SCAN": 0.67, "HISS": 0.67, "r²SCAN": 0.64}, "longest_move_of_an_atom_Å": {"HSE06": 0.1, "DD-r²SCAN": 0.1, "HISS": 0.1, "r²SCAN": 0.1}, "part_of_each_relaxation_energy_from_ions_beyond_the_cell_eV": 0.15, "states": [{"charge": 0, "net_spin_μB": 2, "structure_in_HSE06": "One B lies on a 4-fold site of N, with 4 B at 1.58 to 1.71 Å.", "relaxation_energy_eV": {"HSE06": 0.74, "DD-r²SCAN": 0.78, "HISS": 0.81, "r²SCAN": 0.69}, "phonon_energy_meV": {"HSE06": 105, "DD-r²SCAN": 105, "HISS": 107, "r²SCAN": 104}, "Huang_Rhys_factor": {"HSE06": 6.5, "DD-r²SCAN": 6.9, "HISS": 7.1, "r²SCAN": 6.2}}, {"charge": -1, "net_spin_μB": 1, "structure_in_HSE06": "One B lies on a 4-fold site of N, with 4 B at 1.60 to 1.74 Å.", "relaxation_energy_eV": {"HSE06": 0.79, "DD-r²SCAN": 0.85, "HISS": 0.88, "r²SCAN": 0.76}, "phonon_energy_meV": {"HSE06": 116, "DD-r²SCAN": 119, "HISS": 121, "r²SCAN": 116}, "Huang_Rhys_factor": {"HSE06": 6.4, "DD-r²SCAN": 6.8, "HISS": 7.0, "r²SCAN": 6.2}}], "electron_capture": {"reaction": "B_N(0) + e⁻ → B_N(-1)", "centre": "neutral", "energy_released_eV": {"HSE06": 3.25, "DD-r²SCAN": 3.74, "HISS": 3.69, "r²SCAN": 2.98}, "barrier_rests_on_an_extended_curve_in": "HSE06, DD-r²SCAN, HISS and r²SCAN", "Marcus's_barrier_eV": {"HSE06": 2.02, "DD-r²SCAN": "over 2.5", "HISS": 2.39, "r²SCAN": 1.75}, "emitted_light_eV": {"HSE06": 2.46, "DD-r²SCAN": 2.89, "HISS": 2.81, "r²SCAN": 2.22}, "its_width_at_0_K_eV": {"HSE06": 0.73, "DD-r²SCAN": 0.75, "HISS": 0.77, "r²SCAN": 0.72}, "absorbed_light_that_frees_the_carrier_eV": {"HSE06": 3.98, "DD-r²SCAN": 4.52, "HISS": 4.5, "r²SCAN": 3.67}, "doubts_on_the_cross_section": "In HSE06 the capture releases over three times its relaxation energy, where one vibration gives far too little, and other routes usually take over. The coupling is that of one of several orbitals of nearly the same energy, so the carrier's own may differ.", "direct_multiphonon_cross_section_at_300_K_cm²": {"HSE06": "under 1e-24", "DD-r²SCAN": "under 1e-24", "HISS": "under 1e-24", "r²SCAN": 1e-24}, "in_HSE06": {"coupling_eV_per_u½Å": 0.0018, "coupling_taken_at": "B_N(-1)", "Sommerfeld_factor_at_300_K": 1.0}}, "hole_capture": {"reaction": "B_N(-1) + h⁺ → B_N(0)", "centre": "attractive", "energy_released_eV": {"HSE06": 2.54, "DD-r²SCAN": 2.94, "HISS": 2.96, "r²SCAN": 2.02}, "barrier_rests_on_an_extended_curve_in": "HSE06, DD-r²SCAN, HISS and r²SCAN", "Marcus's_barrier_eV": {"HSE06": 1.03, "DD-r²SCAN": 1.39, "HISS": 1.33, "r²SCAN": 0.57}, "emitted_light_eV": {"HSE06": 1.81, "DD-r²SCAN": 2.16, "HISS": 2.15, "r²SCAN": 1.32}, "its_width_at_0_K_eV": {"HSE06": 0.69, "DD-r²SCAN": 0.71, "HISS": 0.72, "r²SCAN": 0.66}, "absorbed_light_that_frees_the_carrier_eV": {"HSE06": 3.33, "DD-r²SCAN": 3.79, "HISS": 3.85, "r²SCAN": 2.78}, "doubts_on_the_cross_section": "In HSE06 the capture releases over three times its relaxation energy, where one vibration gives far too little, and other routes usually take over. The coupling is that of one of several orbitals of nearly the same energy, so the carrier's own may differ. An attractive centre often captures much faster through its hydrogen-like states.", "direct_multiphonon_cross_section_at_300_K_cm²": {"HSE06": 3.5e-18, "DD-r²SCAN": 1.7e-19, "HISS": 2.5e-19, "r²SCAN": 1.8e-16}, "its_range_among_the_hybrids_in_decades": 1.3, "in_HSE06": {"coupling_eV_per_u½Å": 0.099, "coupling_taken_at": "B_N(0)", "Sommerfeld_factor_at_300_K": 16.0, "coefficient_at_300_K_cm³_per_s": 4.1e-11, "cross_section_cm²": {"150 K": 6.5e-18, "450 K": 3.2e-18}, "its_activation_energy_near_300_K_eV": -0.02}}, "agreement_between_methods": {"the_level_lies": {"in the gap's lower half": "HSE06, DD-r²SCAN, HISS and r²SCAN"}, "the_lower_barrier_on_the_curves_is": {"the hole's": "HSE06, DD-r²SCAN, HISS and r²SCAN"}, "the_electron's_capture_is": {"inverted": "HSE06, DD-r²SCAN, HISS and r²SCAN"}, "the_hole's_capture_is": {"inverted": "HSE06, DD-r²SCAN, HISS and r²SCAN"}, "range_of_λ_among_the_hybrids_as_percent_of_its_mean": 10}, "atoms_in_HSE06": {"orbital_that_takes_the_carrier": "By Löwdin's projections at x = 0.5 and one k-point, which can make like atoms differ, it has 37% on B1 (mostly p), 16% on B5 (mostly p) and 16% on B4 (mostly p), and 2% on the half of the atoms that is furthest from the defect.", "bonds_and_near_distances_that_change_most_Å_from_0_to_-1": ["B5–B1 1.715 → 1.602", "B4–B1 1.714 → 1.601", "N2–B5 1.552 → 1.598", "B4–N1 1.552 → 1.598", "N4–B4 1.527 → 1.570", "N3–B5 1.527 → 1.570"], "columns": "atom | place at x = 0, in Å from the defect's middle | move to x = 1, in Å | moments at x = 0 and 1, in μB | Bader charges likewise", "nearest_atoms": ["B1 | 0.00 0.00 0.00 | -0.10 0.00 0.00 | 0.59 0.29 | -0.30 0.62", "B2 | 0.91 0.92 -0.92 | 0.00 -0.04 0.04 | 0.04 0.04 | 1.62 1.21", "B3 | 0.89 -1.03 1.03 | 0.00 0.03 -0.03 | 0.21 0.24 | 1.74 1.66", "B4 | -1.03 0.89 1.03 | 0.06 -0.02 -0.02 | 0.21 0.05 | 1.74 1.23", "B5 | -1.04 -1.03 -0.89 | 0.06 0.02 0.02 | 0.21 0.05 | 1.74 1.23", "N1 | -1.86 1.76 0.05 | -0.01 0.02 0.01 | 0.06 0.04 | -2.21 -2.22", "N2 | -1.86 -0.05 -1.76 | -0.01 -0.01 -0.02 | 0.06 0.04 | -2.21 -2.22", "N3 | -1.88 -1.88 0.05 | -0.01 -0.01 -0.01 | 0.02 0.00 | -2.25 -2.25", "N4 | -1.88 -0.06 1.88 | -0.01 0.01 0.01 | 0.02 0.00 | -2.25 -2.25"]}, "curves_in_HSE06": {"columns": "x | Q in u½Å | the cell's energy in eV above its own minimum, of B_N(0) | of B_N(-1). Brackets mark a point that the curve leaves out, as one charge's electrons are changing their state there or before it, and a dash one that wasn't obtained.", "points": ["-2.20 | -1.44 | 2.591 | –", "-1.61 | -1.05 | 1.395 | –", "-1.04 | -0.68 | 0.597 | –", "-0.50 | -0.32 | 0.136 | (1.049)", "0.00 | 0.00 | 0.000 | 0.641", "0.25 | 0.16 | 0.035 | 0.368", "0.50 | 0.33 | 0.142 | 0.167", "0.75 | 0.49 | 0.325 | 0.043", "1.00 | 0.65 | 0.585 | 0.000", "1.46 | 0.95 | (0.935) | 0.148", "1.91 | 1.25 | – | 0.609", "2.37 | 1.55 | – | 1.405", "2.86 | 1.87 | – | 2.600"]}, "host_crystal": {"primitive_cell_Å": ["1.8049 -1.8049 0.0000", "-1.8049 0.0000 -1.8049", "1.8049 1.8049 0.0000"], "supercell_matrix": [[-3, 0, 3], [-3, 0, -3], [-3, -6, -3]], "nearest_image_Å": 10.8, "means_over_directions_in_r²SCAN": {"optical_permittivity": 4.46, "static_permittivity": 6.93, "mean_longitudinal_optical_phonon_meV": 161}, "masses_of_one_band_and_valley_in_HSE06": {"electron": {"density_of_states": 0.41, "harmonic_mean": 0.37}, "hole": {"density_of_states": 1.0, "harmonic_mean": 0.49}}}, "notes_on_the_results": {"notes_with_values_in_HSE06_unless_they_name_another_method": ["In the search for starts B_N(0) had another spin within 0.1 eV, so its spin is undecided.", "In r²SCAN the search's lowest B_N(0) had a net spin of 0 μB, but that method's values here are at HSE06's spin."]}, "run_times": ["HSE06 relaxation and search for lower electronic states in our DFT code, 3 runs (216 atoms): 24 to 30 s each on one H100.", "HSE06 in our DFT code: both charges' relaxations, the points of both curves, and the searches for lower electronic states (216 atoms): 175 s on one H100.", "HSE06 relaxation of the perfect supercell, and band edges in the primitive cell, in our DFT code (216 atoms): 10 s on one H100.", "HSE06 electron–phonon couplings with the band edges in our DFT code (216 atoms): 102 s on one H100.", "DD-r²SCAN in our DFT code: both charges' relaxations, the points of both curves, and the searches for lower electronic states (216 atoms): 232 s on one H100.", "DD-r²SCAN relaxation of the perfect supercell, and band edges in the primitive cell, in our DFT code (216 atoms): 12 s on one H100.", "HISS in our DFT code: both charges' relaxations, the points of both curves, and the searches for lower electronic states (216 atoms): 226 s on one H100.", "HISS relaxation of the perfect supercell, and band edges in the primitive cell, in our DFT code (216 atoms): 22 s on one H100.", "r²SCAN in our DFT code: both charges' relaxations, the points of both curves, and the searches for lower electronic states (216 atoms): 827 s on 32 vCPUs (AMD EPYC 9755).", "r²SCAN relaxation of the perfect supercell, and band edges in the primitive cell, in our DFT code (216 atoms): 12 s on 32 vCPUs (AMD EPYC 9755)."]}